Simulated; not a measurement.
{"formula": "K3Tl3SnBr8", "space_group": "R-3m", "property": "spin–orbit splittings at the band edges", "method": {"name": "r²SCAN with spin–orbit coupling", "program": "dft", "known_error": "In our tests on 11 semiconductors with no atom heavier than tellurium, r²SCAN's split-off energies were typically 5% under the measured ones (in Carrier and Wei, arXiv:cond-mat/0403409), while its gaps are usually too narrow, and its spin splittings have had only one test against measurement (Sakano et al., arXiv:1205.3005)."}, "notes": ["The bands, and so the gap, were made self-consistent with spin–orbit coupling, with no atom moved.", "The crystal has an inversion, which with time reversal keeps every level twofold, so no band's spins are split.", "Coordinates of k are in the reciprocal axes of the conventional cell.", "The remaining notes are on the crystal's structure and ground state.", "Without spin–orbit coupling, the gap in r²SCAN+rVV10 of a halide of Tl or Pb is typically about 10% too narrow.", "With spin–orbit coupling a gap in r²SCAN+rVV10 is usually too narrow, so it needn't be nearer the real one than the gap without."], "structure": {"cell": {"a": 9.262, "c": 22.716}, "sites": [["K", "9d", 0.5, 0, 0.5], ["Tl", "9e", 0.5, 0, 0], ["Sn", "3b", 0, 0, 0.5], ["Br", "6c", 0, 0, 0.2476], ["Br", "18h", 0.1544, 0.8456, 0.5748]], "relaxed_in": "r²SCAN+rVV10", "starting_structure": "a calculated one from the Alexandria database"}, "values": {"r²SCAN_gap_without_the_coupling_eV": 3.23, "r²SCAN_gap_with_the_coupling_eV": 3.07, "valence_top_at": "near k = (0.27, 0.44, 0.46)", "conduction_bottom_at": "zone-boundary point k = (0.5, 0, 0.5)", "valence_spin_splitting_meV": 0, "valence_spin_splitting_coefficient_α_eV_Å": 0, "conduction_spin_splitting_meV": 0, "conduction_spin_splitting_coefficient_α_eV_Å": 0}, "ground_state": {"method": "r²SCAN+rVV10", "program": "dft", "energy_above_hull_meV_per_atom": 36, "magnetic_order": "none"}, "notes_on_the_results": {"notes": ["Without the coupling, neither edge is a threefold level that lies clear of the other bands, so no split-off energy is given."]}, "run_times": {"this_property": ["r²SCAN single point, 2 runs (15 atoms): 9 s (16 k-points) and 28 s (4×4×4 k-mesh) on 4 vCPUs (Intel Xeon).", "r²SCAN single point with band energies, 2 runs (15 atoms, 16 k-points): 9 s (bands at 30 k-points) and 14 s (bands at 40 k-points) on 16 vCPUs (Intel Xeon).", "r²SCAN+SOC single point with band energies (15 atoms, 16 k-points, with a search for the band edges over many further k-points): 16 s on 16 vCPUs (Intel Xeon).", "Together these used 13 vCPU-minutes."]}}